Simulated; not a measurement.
{"formula": "AgZn2AlTe4", "space_group": "I-42m", "property": "point defect", "of": {"defect": "interstitial H"}, "method": {"name": "HSE06 supercell at one k-point, with the atoms held where r²SCAN+rVV10 left them after a search in PBEsol, and corrected for its size", "program": "VASP 6.6.1, with our DFT code for the band gap and the permittivities, and pydefect 0.10.1 for the correction", "known_error": "Hydrogen's levels were 0.09 eV from measured ones on average in eight semiconductors."}, "notes": ["Charges from +1 to −1 were calculated, in a supercell of 48 atoms whose images lie 11.5 Å apart. There, at one mean-value k-point, away from Γ, VASP relaxed ten defect structures with PBEsol, and then, with r²SCAN+rVV10, the best at each charge that the defect held. A relaxation stops, often at its first step in the second functional, once it is predicted to gain under 4 meV more in the first or 8 meV in the second, and that gain is counted. One that runs out of steps may have up to 50 meV left. The size correction (after Kumagai and Oba) uses a static permittivity of 10.0 to 10.1 by axis.", "Only its likeliest places were calculated, so a lower one may have been missed. Only the nearest neighbours are listed, so longer bonds may be left out.", "The remaining notes are on the crystal's structure and ground state.", "r²SCAN+rVV10 puts Cu's and Ag's filled d levels too high, so such a compound's gap is typically 0.6 to 1.1 eV too narrow, and can close.", "With spin–orbit coupling a gap in r²SCAN+rVV10 is usually too narrow, so it needn't be nearer the real one than the gap without."], "values": {"host_band_gap_eV": 2.08, "stable_charges": [1, -1], "transition_levels": [{"charges": "+1/-1", "above_valence_band_eV": 0.97, "below_conduction_band_eV": 1.11}]}, "structure": {"cell": {"a": 6.202, "c": 12.129}, "sites": [["Ag", "2a", 0, 0, 0], ["Zn", "4d", 0, 0.5, 0.25], ["Al", "2b", 0, 0, 0.5], ["Te", "8i", 0.2406, 0.2406, 0.3719]], "relaxed_in": "r²SCAN+rVV10", "starting_structure": "a calculated one, made by putting other elements into a structure from the Materials Project or the Crystallography Open Database and relaxing it with the learned potential PET-OMat"}, "ground_state": {"method": "r²SCAN+rVV10", "program": "our DFT code", "energy_above_hull_meV_per_atom": 5, "magnetic_order": "none"}, "notes_on_the_results": {"notes": ["VASP then ran HSE06 on four of the defect's structures and on the perfect cell, with the atoms held. Those are the states that were stable in r²SCAN or might become so, and the hybrid hasn't tested any other charge. The valence-band top is the perfect cell's highest level, moved by r²SCAN's step from its k-point to the true top, and the gap of 2.1 eV is HSE06's by our DFT code. These values leave out spin–orbit coupling, which narrows the ground state's gap by 0.22 eV.", "As the Fermi level rises through the gap, the defect's charge goes from +1 to −1. (+1/−1) lies 0.97 eV above the valence-band top and 1.11 eV below the conduction-band bottom. It takes more than one electron at once (negative U), and there the charge 0 lies 0.61 eV higher.", "Counting from the valence-band top, the study from r²SCAN+rVV10's energies, in the same gap, has (+1/−1) at 0.90 eV.", "At a charge of +1, it has 1 Te at 1.74 Å and 1 Ag at 1.90 Å. At a charge of −1, it has 1 Al at 1.62 Å, and one Al atom has moved 0.9 Å towards it."]}, "run_times": {"this_property": ["Our DFT code, r²SCAN single point, 2 runs (8 atoms): 8 s (36 k-points) and 14 s (200 k-points) on 4 vCPUs (Intel Xeon 6975P-C).", "Our DFT code, r²SCAN single point with band energies, 3 runs (8 atoms): from 8 s (36 k-points, bands at 13 k-points) to 22 s (36 k-points, bands at 49 k-points) on 4 vCPUs, summing to 38 s.", "Our DFT code, HSE06 single point with band energies (8 atoms, 75 k-points, bands at 2 k-points): 61 s on 16 vCPUs (Intel Xeon).", "Our DFT code, r²SCAN DFPT Γ-point phonons, permittivity and Born charges with their ground state (8 atoms, 75 k-points, 7×7×7 k-mesh for the density and further k-points of its own for the field's response): 3.4 min on 4 vCPUs (Intel Xeon 6975P-C).", "pydefect, finite-size charge corrections, 16 runs: 2 to 5 s each on 4 vCPUs, summing to 43 s.", "Its runs, timed or not, include those on the perfect crystal, and the semilocal search for the defect's structures."]}}